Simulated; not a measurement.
{"formula": "Rh4Si3Sb", "space_group": "Pm", "property": "optical response and colour of a metal", "method": {"name": "r²SCAN", "program": "dft", "known_error": "In our tests on 21 metals, its reflectance near 633 nm missed the measured one by 4 percentage points in the median, but by 19 to 28 in copper, TiN and AuAl₂, and in an earlier test by 38 in VN."}, "notes": ["The spectrum is that of independent particles, without local fields or spin–orbit coupling. The free electrons' damping isn't calculated, but taken as 0.1 eV. The transitions between bands are smeared by 0.1 eV, and their lifetimes, which would smooth peaks and dips, are left out.", "A reflectance is a flat surface's at normal incidence, and the colour is that of its mirror reflection in daylight. They and ε are means over polarisations. The film is free-standing and has that mean ε, and the sunlight is AM1.5G. The sphere is far smaller than the wavelength, and a value for a range is a mean over photon energy.", "The lowest plasmon is taken as the first energy at which ε₁ rises through zero with an ε₂ under 2, or under 5 if that zero is sharp. The strongest peak of energy loss can lie far higher. Over 8 eV ε₁ often grazes zero, so the plasmon can be many eV wide, and another zero could have counted. Its energy hasn't been tested against measurement."], "values": {"unscreened_plasma_energy_of_free_electrons_eV": 3.44, "least_unscreened_plasma_energy_over_polarisations_eV": 1.67, "polarisation_of_plasmon_and_onset": "in the direction in which the crystal conducts best", "lowest_plasmon_eV": 20.01, "interband_onset_eV": null, "reflectance_percent": {"450 nm": 50, "550 nm": 49, "633 nm": 48, "650 nm": 47}, "permittivity_at_633_nm": {"ε1": 17, "ε2": 18}, "interband_ε2": {"0.5 eV": 9.2, "0.75 eV": 8.0, "1 eV": 7.8, "1.25 eV": 8.2, "1.5 eV": 10, "2 eV": 19, "3 eV": 17, "5 eV": 12}, "colour_CIELAB": {"L*": 75, "a*": 0, "b*": -1, "C*": 1}, "sunlight_absorbed_by_an_opaque_piece_percent": 53, "daylight_through_a_10_nm_film_percent": 21, "width_of_hyperbolic_range_eV": 0.46, "absorption_of_a_small_sphere_in_water_um2_per_um3": {"400 to 700 nm": 9.2, "700 to 1350 nm": 4.2}, "mean_interband_ε2_from_800_to_2500_nm": 8.4}, "structure": {"cell": {"a": 5.575, "b": 3.4, "c": 6.38, "beta": 90.52}, "sites": [["Rh", "1a", 0, 0, 0], ["Rh", "1a", 0.4812, 0, 0.8792], ["Rh", "1b", 0.0046, 0.5, 0.3753], ["Rh", "1b", 0.4961, 0.5, 0.4509], ["Si", "1a", 0.202, 0, 0.586], ["Si", "1a", 0.678, 0, 0.2394], ["Si", "1b", 0.3105, 0.5, 0.1034], ["Sb", "1b", 0.8173, 0.5, 0.7464]], "relaxed_in": "r²SCAN", "starting_structure": "a calculated one from the Open Quantum Materials Database"}, "ground_state": {"method": "r²SCAN", "program": "dft", "energy_above_hull_meV_per_atom": 74, "magnetic_order": "none"}, "notes_on_the_results": {"notes": ["The free electrons' plasma energy is 3.44 eV (5.2 along b, 2.4 along c and 1.7 along a). The plasmon is given for light polarised in the direction in which the crystal conducts best. That polarisation's ε₁ first rises through zero at 1.14 eV, but with an ε₂ of 7.7 that is too damped to count as a plasmon. The lowest zero that is sharp, or has little loss, is the plasmon at 20.01 eV.", "Up to 8 eV, the mean ε₂ of the transitions between bands has a local peak of 20 at 2.6 eV. For light polarised in the direction in which the crystal conducts best, the ε₂ of the transitions between bands is already over 1 at 0.3 eV, the lowest energy that is looked at, so no onset is given. A clear window, in which it stays under 1 just above the plasmon, is looked for only where the plasmon lies under 5 eV.", "At 633 nm, depending on the polarisation, the reflectance runs from 45 to 54%, a contrast of 9 points.", "Between 0.5 and 5 eV, a small sphere of it in water absorbs with its most prominent peak at 1.08 eV, where its cross-section for each volume is 6.2 μm² per μm³ and ε is −2.9 + 7.7i for the polarisation that absorbs most. By 5 eV that cross-section has risen further, to 36. The sphere's plasmon needs ε₁ near −3.5 and a small ε₂.", "From 0.52 eV to 0.98 eV the crystal is hyperbolic: ε₁ is negative for one polarisation and positive for another, and in both larger in size than ε₂. The loss matters least at 0.79 eV, where ε is −24 + 10i along b and 14 + 6.1i at 13° from a. Its lower end is set by the positive ε₁, and just beyond it ε is 6.8 + 7.3i along a. Its upper end is set by the negative ε₁, and just beyond it ε is −7.7 + 8.1i along b."]}, "run_times": {"this_property": ["r²SCAN single point with independent-particle optics (8 atoms, 480 k-points, 240-point k-mesh for the optics, 107 bands, k·p interpolation between the k-points): 2.0 min on 4 vCPUs (AMD EPYC)."]}}